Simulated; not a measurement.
{"formula": "ZrAgAu", "space_group": "P2_1/m", "property": "altermagnetism and spin splitting", "method": {"name": "r²SCAN", "program": "dft", "known_error": "Its classing of a given order agreed with a second analysis for all 137 antiferromagnets in our tests, so it is as sure as the calculated order and structure."}, "notes": ["The values leave out spin–orbit coupling.", "The remaining notes are on the crystal's structure and ground state.", "r²SCAN can give a metal moments that are too large, or that the real one lacks, and can choose the wrong order."], "caution": "The crystal's structure or ground state is in some doubt; see the notes after the results.", "values": {"is_altermagnet": false, "largest_spin_moment_within_a_sphere_μB": 0.29}, "structure": {"cell": {"a": 5.077, "b": 4.99, "c": 5.082, "beta": 119.09}, "sites": [["Zr", "2e", 0.02, 0.25, 0.2246], ["Ag", "2e", 0.3551, 0.25, 0.8819], ["Au", "2e", 0.6786, 0.25, 0.5409]], "relaxed_in": "r²SCAN", "starting_structure": "a calculated one from the Alexandria database"}, "ground_state": {"method": "r²SCAN", "program": "dft", "energy_above_hull_meV_per_atom": 26, "magnetic_order": "antiferromagnetic", "kind_of_order_is_decided_in_this_method": false}, "notes_on_the_results": {"notes": ["In the calculated order, spins are parallel out to 3.32 Å, and opposed in all of the Zr–Zr pairs at 3.83 Å and in none at 4.96 Å. The real crystal's pattern can be another.", "It isn't an altermagnet, since a translation takes one spin's atoms to the other's, which makes the two spins' bands the same at every k-point. None of the orders that were searched is one.", "The remaining notes are on the crystal's structure and ground state.", "The magnetic order is undecided, since the lowest states are too close to rank with confidence."]}}